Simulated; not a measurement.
{"formula": "Ba5Sr4In4", "space_group": "I4/m", "property": "magnetic moments under pressure", "method": {"name": "r²SCAN, from cells of slightly less and more volume with the shape and atoms relaxed, at 0 K", "program": "dft", "known_error": "In our tests of r²SCAN on three strongly magnetic metals, the net moment's fall with pressure was within 12% of the measured one in two of them, but three times too small in YFe₂, and in 29 crystals whose d ln m/d ln V was 1 or more, another meta-GGA found no magnetic order in half, and typically differed by a factor of two in the rest."}, "caution": "Some of these results are doubtful; see the notes after them.", "values": {"log_moment_slope_with_log_volume": 1.62, "hydrostatic_bulk_modulus_GPa": 18.4}, "structure": {"cell": {"a": 13.822, "c": 5.928}, "sites": [["Ba", "2a", 0, 0, 0], ["Ba", "8h", 0.1149, 0.3733, 0], ["Sr", "8h", 0.3143, 0.6095, 0], ["In", "8h", 0.1042, 0.7627, 0]], "relaxed_in": "r²SCAN", "starting_structure": "a calculated one, made by putting other elements into a structure from the Materials Project or the Crystallography Open Database and relaxing it with the learned potential PET-OMat"}, "ground_state": {"method": "r²SCAN", "program": "dft", "energy_above_hull_meV_per_atom": 21, "magnetic_order": "ferromagnetic", "kind_of_order_is_decided_in_this_method": false}, "notes_on_the_results": {"notes": ["With 2% less and more volume (steps of 0.02 in ln V), and the shape and atoms relaxed, in the same magnetic order, the pressure changes by +0.38 and −0.36 GPa, which is a bulk modulus of 18.4 GPa. Each 1% of volume changes a by 0.34% and c by 0.31%.", "The integral of the spin density's size, which is 0.12 μB per atom, changes by −3.21% when squeezed and by +3.28% when stretched, so d ln m/d ln V is 1.62. The net moment changes by 0.000 and −0.007 μB per formula unit.", "Its elastic constants didn't settle whether the structure is mechanically stable, and these results are for it with its symmetry kept.", "The remaining notes are on the crystal's structure and ground state.", "The magnetic order is undecided, since a rougher run with opposed spins, which are slight within the atomic spheres, ended near or below parallel spins and wasn't followed up. DFT often gives a metal weak moments that the real one lacks, so this one's may not be real."]}, "run_times": {"this_property": ["r²SCAN relaxation in a fixed cell, 7 runs (13 atoms, 160 k-points, spin-polarised): from 38 s (2 steps) to 2.7 min (3 steps) on 16 vCPUs, summing to 9.8 min."]}}